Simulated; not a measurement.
{"formula": "TiV2Mo", "space_group": "P4/mmm", "property": "orbital make-up of the electronic states", "method": {"name": "r²SCAN, with Löwdin's projections of the states", "program": "our DFT code", "known_error": "In our tests on 61 crystals, our DFT code and VASP agreed within 0.05 eV on a centre and 1 point on a share nine times in ten, but another choice of orbitals often changes a share by 10 to 60% of itself, and typically moves a centre by 0.1 eV, or by 0.3 for an early metal's d and 0.7 for a metal's p."}, "notes": ["Our DFT code projects the states on free atoms' orbitals, made orthogonal by Löwdin's method, and our own script averages over energy, so counts and shares are approximate.", "A shell's centre is the mean energy of the middle 80% of its filled states, over all its element's atoms, and its marks are the means around their 10% and 90% points. Its count includes its share of the bonds, so a formally empty shell has one too.", "Energies are from the Fermi level, and states are counted down to −17 eV. A shell may have gaps between its marks, so its centre is a mean and needn't be a level. Weight in a distant band can pull a mark far out, and the centre too.", "Densities of states are of both spins, and are converged to about 5%, except beside narrow peaks and in dips. Those at the Fermi level are averaged over about 0.1 eV, so beside a steep edge they take in its tail.", "The rest of the states lies in shells that aren't named, such as most elements' outer s, or in no orbital, as between the atoms. Most metals' empty p shells aren't projected on, so their neighbours' counts and shares take in part of that weight.", "The remaining notes are on the crystal's structure and ground state.", "r²SCAN can give a metal moments that are too large, or that the real one lacks, and can choose the wrong order."], "structure": {"cell": {"a": 3.09, "c": 6.249}, "sites": [["Ti", "1a", 0, 0, 0], ["V", "2h", 0.5, 0.5, 0.2665], ["Mo", "1b", 0, 0, 0.5]], "relaxed_in": "r²SCAN", "starting_structure": "a calculated one from the Alexandria database"}, "values": {"filled_shells": {"Ti 3d": {"electrons_per_atom": 2.9, "centre_eV": -1.28, "lower_mark_eV": -3.0, "upper_mark_eV": -0.3}, "V 3d": {"electrons_per_atom": 3.9, "centre_eV": -1.46, "lower_mark_eV": -3.2, "upper_mark_eV": -0.3}, "Mo 4d": {"electrons_per_atom": 5.5, "centre_eV": -2.24, "lower_mark_eV": -3.7, "upper_mark_eV": -0.6}}, "states_at_the_fermi_level_per_eV_per_atom": 1.08, "mean_states_per_eV_per_atom_in_ranges_from_the_fermi_level": {"−1.5 to 0 eV": 1.4, "−0.3 to 0 eV": 1.23, "0 to 0.3 eV": 1.09, "0 to 1.5 eV": 0.77}, "shares_at_the_fermi_level_percent": {"V 3d": 48, "Ti 3d": 23, "Mo 4d": 12, "the rest": 16}, "states_at_the_fermi_level_per_eV_per_atom_of_its_element": {"Ti 3d": 1.01, "V 3d": 1.05, "Mo 4d": 0.51}}, "ground_state": {"method": "r²SCAN", "program": "our DFT code", "energy_above_hull_meV_per_atom": 52, "magnetic_order": "antiferromagnetic"}, "notes_on_the_results": {"notes": ["Within 1.5 eV of the Fermi level the density of states, per eV and atom and averaged over about 0.1 eV, is highest (1.77) at −0.75 eV. It stays above half of that from −2.33 to +0.53 eV, which reaches beyond those 1.5 eV. Within 1.5 eV of the Fermi level it is lowest (0.52) at +1.30 eV.", "The remaining notes are on the crystal's structure and ground state.", "Another structure of this formula, one from Alexandria in space group P2_1/m, lies 24 meV per atom below the crystal."]}, "run_times": {"this_property": ["Our DFT code, r²SCAN single point with density of states (8 atoms, 588 k-points, 3,024-point k-mesh for the density of states, spin-polarised): 44 s on 16 vCPUs (Intel Xeon)."]}}